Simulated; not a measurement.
{"formula": "AgTiMoO6", "space_group": "P1", "property": "infrared spectrum", "method": {"name": "r²SCAN, from the harmonic vibrations at Γ and the Born charges, with those charges from Berry phases, and with the electronic permittivity in HSE06", "program": "dft", "known_error": "In our tests of r²SCAN on 200 measured infrared and Raman lines of 41 crystals, half of the frequencies were within 1.6% and nine in ten within 7%, soft ones worst, but no intensity was compared with a measurement; none of those tests was on a magnet."}, "notes": ["In our tests HSE06's electronic permittivity was 5% below the measured one in MnO, and 7 to 25% below PBEsol+U's in four oxides.", "By symmetry, the optical modes are 24A, seen in both Raman and infrared spectra.", "Only a few kinds of bond are examined in naming a mode's motion, so it may also stretch others.", "The lines are at their harmonic, transverse frequencies. Stability away from Γ wasn't calculated. Intensities are areas, averaged over directions and for a mole of the formula as it's written. A relative one has the largest as 100. Only the main shares of the kinetic energy are given.", "The remaining notes are on the crystal's structure and ground state.", "r²SCAN can choose the wrong magnetic order, or give one to a crystal that really has none."], "caution": "Some of these results are doubtful; see the notes after them.", "structure": {"cell": {"a": 4.776, "b": 5.063, "c": 5.097, "alpha": 117.47, "beta": 93.74, "gamma": 93.27}, "sites": [["Ag", "1a", 0, 0, 0], ["Ti", "1a", 0.5609, 0.6694, 0.3376], ["Mo", "1a", 0.4619, 0.331, 0.6593], ["O", "1a", 0.2795, 0.5983, 0.6009], ["O", "1a", 0.283, 0.9848, 0.3486], ["O", "1a", 0.2957, 0.3365, 0.9819], ["O", "1a", 0.7276, 0.6511, 0.0103], ["O", "1a", 0.7292, 0.0171, 0.6588], ["O", "1a", 0.7302, 0.3943, 0.4165]], "relaxed_in": "r²SCAN", "starting_structure": "a calculated one from the Alexandria database"}, "values": {"infrared_active_lines": 24, "strongest_line_cm-1": 517, "its_intensity_km_per_mol": 2302, "total_intensity_km_per_mol": 13181, "highest_polar_longitudinal_frequency_cm-1": 857, "lines": [{"frequency_cm-1": 112, "symmetry": "A", "relative_intensity": 2, "raman_active": true, "kinetic_energy": "Ag 67%"}, {"frequency_cm-1": 149, "symmetry": "A", "relative_intensity": 4, "raman_active": true, "kinetic_energy": "Ti 50%, Mo 42%"}, {"frequency_cm-1": 173, "symmetry": "A", "relative_intensity": 10, "raman_active": true, "kinetic_energy": "Ag 49%, O 33%, Mo 16%"}, {"frequency_cm-1": 182, "symmetry": "A", "relative_intensity": 10, "raman_active": true, "kinetic_energy": "Ag 58%, Mo 20%"}, {"frequency_cm-1": 196, "symmetry": "A", "relative_intensity": 5, "raman_active": true, "kinetic_energy": "O 81%"}, {"frequency_cm-1": 233, "symmetry": "A", "relative_intensity": 3, "raman_active": true, "kinetic_energy": "O 90%"}, {"frequency_cm-1": 243, "symmetry": "A", "relative_intensity": 77, "raman_active": true, "kinetic_energy": "O 84%"}, {"frequency_cm-1": 268, "symmetry": "A", "relative_intensity": 44, "raman_active": true, "kinetic_energy": "O 66%, Mo 26%"}, {"frequency_cm-1": 289, "symmetry": "A", "relative_intensity": 13, "raman_active": true, "kinetic_energy": "O 62%, Mo 21%"}, {"frequency_cm-1": 306, "symmetry": "A", "relative_intensity": 6, "raman_active": true, "kinetic_energy": "O 53%, Ti 30%"}, {"frequency_cm-1": 316, "symmetry": "A", "relative_intensity": 18, "raman_active": true, "kinetic_energy": "O 50%, Ti 41%"}, {"frequency_cm-1": 327, "symmetry": "A", "relative_intensity": 3, "raman_active": true, "kinetic_energy": "O 88%"}, {"frequency_cm-1": 365, "symmetry": "A", "relative_intensity": 38, "raman_active": true, "kinetic_energy": "O 95%"}, {"frequency_cm-1": 406, "symmetry": "A", "relative_intensity": 27, "raman_active": true, "kinetic_energy": "O 91%"}, {"frequency_cm-1": 443, "symmetry": "A", "relative_intensity": 5, "raman_active": true, "kinetic_energy": "O 91%", "motion": "stretches Ti–O"}, {"frequency_cm-1": 479, "symmetry": "A", "relative_intensity": 16, "raman_active": true, "kinetic_energy": "O 82%"}, {"frequency_cm-1": 482, "symmetry": "A", "relative_intensity": 22, "raman_active": true, "kinetic_energy": "O 93%"}, {"frequency_cm-1": 517, "symmetry": "A", "relative_intensity": 100, "raman_active": true, "kinetic_energy": "O 83%", "motion": "stretches Mo–O"}, {"frequency_cm-1": 575, "symmetry": "A", "relative_intensity": 96, "raman_active": true, "kinetic_energy": "O 89%", "motion": "stretches Ti–O"}, {"frequency_cm-1": 615, "symmetry": "A", "relative_intensity": 29, "raman_active": true, "kinetic_energy": "O 88%"}, {"frequency_cm-1": 643, "symmetry": "A", "relative_intensity": 13, "raman_active": true, "kinetic_energy": "O 87%", "motion": "stretches Mo–O"}, {"frequency_cm-1": 692, "symmetry": "A", "relative_intensity": 3, "raman_active": true, "kinetic_energy": "O 95%", "motion": "stretches Ti–O"}, {"frequency_cm-1": 720, "symmetry": "A", "relative_intensity": 12, "raman_active": true, "kinetic_energy": "O 88%", "motion": "stretches Mo–O"}, {"frequency_cm-1": 822, "symmetry": "A", "relative_intensity": 17, "raman_active": true, "kinetic_energy": "O 94%", "motion": "stretches Mo–O"}]}, "ground_state": {"method": "r²SCAN", "program": "dft", "energy_above_hull_meV_per_atom": 82, "magnetic_order": "antiferromagnetic"}, "notes_on_the_results": {"notes": ["The second strongest line, at 575 cm⁻¹, is 96% as strong as the strongest, so a small error could make them change places.", "The Born charges, as means over directions and each element's atoms, are 2.54 for Ag, 5.25 for Ti, 7.42 for Mo and −2.53 for O. A line's dipole needn't follow from the mean Born charges, since their principal values run from 1.46 to 3.16 for Ag, from 2.64 to 7.17 for Ti, from 5.37 to 8.85 for Mo and from −4.69 to −0.76 for O.", "The remaining notes are on the crystal's structure and ground state.", "Without a U, the gap in r²SCAN of a compound with moments on an open d shell can be several times too narrow."]}, "run_times": {"this_property": ["r²SCAN finite-difference Γ-point phonons with their ground state (18 atoms, 180 k-points, spin-polarised): 43 min on 16 vCPUs (Intel Xeon).", "r²SCAN single point with Berry-phase polarisation, 55 runs (18 atoms, 280 k-points, spin-polarised): 45 s to 1.8 min each on 16 vCPUs, summing to 71 min.", "HSE06 single point (18 atoms, 40 k-points, spin-polarised): 54 s on 16 vCPUs (Intel Xeon).", "HSE06 DFPT permittivity and Born charges with their ground state (18 atoms, 40 k-points, further k-points of its own for the field's response, spin-polarised): 18 min on 32 vCPUs (Intel Xeon).", "Together these used 40 vCPU-hours."]}}